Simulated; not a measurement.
{"fragment": "HI", "formula": "HI", "covered_by": "I*, 14 in the cell, or 8.9 a nm²", "face": "IrSi(011)", "about": "Part of a network of reactions for the thermal atomic layer deposition of IrSi on itself. The slab was cut from the crystal at rev-vdW-DF2's lattice (a = 5.556, b = 3.295, c = 6.265 Å), and is 7.4 Å thick, with its lowest 50% of atoms held and Si outermost. In rev-vdW-DF2 it had the lowest surface energy, by only 1 to 3%, of 38 endings of 9 low-index faces that aren't polar, each in its smallest cell, at chemical potentials midway between those of the film's equilibria with its two neighbouring solids. In rev-vdW-DF2's tests of this slab with Cl, CO and an adatom, a finer k-mesh than the energies' moved an energy of adsorption by up to 0.03 eV (1.6%), and more held layers by 0.07 eV (4.1%), where the percentages are of those energies' mean size.", "method": "Plane-wave PAW DFT in our DFT code. rev-vdW-DF2 made the structures and vibrations, from starts that learned potentials proposed, and r²SCAN+rVV10, optB88-vdW and RPBE are single points on those structures. optB88-vdW is close kin to rev-vdW-DF2, so their agreement shows little. RPBE has no dispersion, so it binds large fragments too weakly, to the slab and to each other. A star marks what is adsorbed. Energies are electronic, with no zero-point energy unless they say so. PET-MAD ran with D3 dispersion. The slab is Ir48Si48, with its lowest 48 atoms held, in a cell of 1.57 nm² by 27.5 Å, with a dipole correction. Its k-mesh is 2×2 shifted for structures and 2×2 shifted for energies, which are extrapolated from a Gaussian smearing of 0.2 eV. Each energy had a search for lower electronic states. rev-vdW-DF2's also tested for a magnet, and the other methods have spin only where it found one. In a bond or a structure the slab's atoms are marked (s) and the layer's (l), and z is from the slab's highest atom under the layer alone. Atoms count as bonded within 1.22 times the sum of their covalent radii plus 0.1 Å, and hollows of different stacking aren't told apart. Wavenumbers are with the slab held still, so by the reduced mass the stretch of a bond to one of its atoms is too low, by up to about half where that atom is much the lighter. The layer is held still too, so the stretch of a heavy atom's bond to one of its light atoms can be several times too low. The layer's copies are spectators, and whatever the equation names is added to them. Every structure has that same count, which stay whole on the slab but are arranged anew, and its energy is taken against the layer alone, as its own search arranged it, which needn't be the lowest way. What is added can squeeze the spectators into the rest of a small cell, which can cost more than on a wide face at this coverage. Only a metal atom that is added, bare or in a complex, may bond to spectators, and not if one of its ligands is their like. Any other bond to one counts as another species, and so as another step. Whether such a layer would form, or last at a process's temperature, isn't tested here.", "the_layer_alone_in_rev-vdW-DF2": {"copies_by_their_bonds": {"I to 1 Si": 7, "I to 2 Ir": 4, "I to 2 Ir and 1 Si": 3}}, "known_errors": ["Against 9 binding energies of H, O and small molecules on Ru, Rh and Ir, derived from measurements, the mean absolute error was 0.33 eV (29% of the mean size) in rev-vdW-DF2, 0.49 (43%) in r²SCAN+rVV10, 0.33 (29%) in optB88-vdW and 0.29 (25%) in RPBE. In rev-vdW-DF2, all of them were too strong. RPBE's error is mostly that of NH₃ and two alkanes, which it binds too weakly or not at all. In rev-vdW-DF2, 7 differences between them of over 0.2 eV (0.61 on average) were 25% off, and 100% had the right sign. So rev-vdW-DF2 missed our pass mark (0.2 eV and 25%, with differences under 50% off and 85% right in sign). Trends between faces are barely tested. No measured case had a halogen, a precursor or a large ligand, or was on Mo or a compound.", "That check is of clean faces. Among spectators only two values were checked, water's binding among O on Ru and CO's barrier to burning among O on Rh (with 0.44 of a layer, against the measured 0.5), and the mean absolute error was 0.18 eV (20% of the mean size) in rev-vdW-DF2, 0.33 (37%) in r²SCAN+rVV10, 0.18 (21%) in optB88-vdW and 0.27 (30%) in RPBE. These are too few for a pass.", "A lower arrangement may exist. A fragment that is no step's reactant has seldom had such a start.", "Of 161 random states and tops on covered faces, a search twice as long from another seed found one lower by over 0.1 eV for 29 (18%), by 1.12 eV at most, and only a higher one for 25. It found one for 1 of the 2 that had none.", "In 14 random cases with no spin in the narrower cells, VASP's r²SCAN+rVV10 gave the saddles' heights over their two ends within 0.008 eV of this program's on average (1.0% of their mean size), and 0.04 eV at worst."], "search": "The learned potential PET-MAD relaxed 64 starts, and then 32 changes to the lowest. Some were set aside, as two spectators came within bonding distance (29 starts); it bonded to a spectator (5 starts); a spectator rose out of contact with the slab (3 starts); it broke up (2 starts). Another learned potential relaxed the lowest again. DFT relaxed 4 of the proposed structures.", "reaction": "HI(g) → HI*", "its_energy_eV": {"covered": {"rev-vdW-DF2": -0.32, "r²SCAN+rVV10": -0.35, "optB88-vdW": -0.38, "RPBE": 0.11, "range": "0.49 eV, 169% of their mean size (0.06 eV without RPBE)", "signs": "differ, but only by RPBE's"}, "clean": {"rev-vdW-DF2": -0.43, "r²SCAN+rVV10": -0.48, "optB88-vdW": -0.44, "RPBE": 0.12}}, "rise_from_the_clean_face_eV": {"rev-vdW-DF2": 0.11, "r²SCAN+rVV10": 0.12, "optB88-vdW": 0.06, "RPBE": -0.01, "range": "0.13 eV, of values near zero (0.06 eV without RPBE)", "signs": "too near zero to tell"}, "in_rev-vdW-DF2": {"bonded": "it lies clear of the slab", "bonded_on_the_clean_face": "I to 1 Ir", "bonds_to_the_slab_Å": "none, and the nearest contact is 4.41 Å", "own_bonds_Å": {"I1–H2": 1.65}, "bader_charge_e": -0.03, "bader_charges_e": {"I1": 0.0, "H2": -0.04}, "work_function_eV": {"the_layer_alone": 4.94, "with_it": 5.03}, "wavenumbers_cm-1": "18 28 34 244 285 1960", "to_the_nearest_spectators_Å": ["H2–I(l) 2.63", "I1–I(l) 4.09", "I1–I(l) 4.16"], "structure_Å": "I1 0.00 0.00 4.84; H2 -1.21 -0.54 3.85; I(l) -3.23 -1.60 2.54; I(l) 1.77 1.00 1.29; I(l) 0.17 -2.12 1.26"}, "notes": ["HI* is bound differently on the clean face (I to 1 Ir), so the two faces' values are of unlike states."], "doubts": ["Some of these results are doubtful; see the notes after them."], "notes_on_the_results": {"doubts": ["In rev-vdW-DF2 3 of 6 starts of HI* on the clean face didn't stay as they were. The lowest of those became H* + I*, 1.38 eV below the given state, which may be short-lived."]}, "run_times": ["a search for a fragment's layers with the learned potential PET-MAD (116 atoms): 2,342 s on 16 vCPUs (AMD EPYC).", "anneals by molecular dynamics, and relaxations with a learned potential, and not DFT (110 atoms): 118 s on one shared H100.", "relaxations with a learned potential, and not DFT, 2 runs (110 to 112 atoms): 1 s each on one shared H100.", "rev-vdW-DF2 relaxation of a slab in our DFT code, 8 runs (110 to 112 atoms): 143 to 398 s each on 16 vCPUs (AMD EPYC, Intel Xeon).", "rev-vdW-DF2 single point on a slab in our DFT code, with a search for lower electronic states, 4 runs (110 to 112 atoms): 107 to 474 s each on 16 vCPUs (AMD EPYC, Intel Xeon).", "a search for a fragment's poses with the learned potential PET-MAD (98 atoms): 274 s on 16 vCPUs (Intel Xeon).", "a search for a fragment's poses among spectators with the learned potential PET-MAD (112 atoms): 380 s on 16 vCPUs (AMD EPYC).", "r²SCAN+rVV10 single point on a slab in our DFT code, with a search for lower electronic states, 2 runs (110 to 112 atoms): 555 to 799 s each on 16 vCPUs (Intel Xeon).", "optB88-vdW single point on a slab in our DFT code, with a search for lower electronic states, 2 runs (110 to 112 atoms): 59 to 180 s each on 16 vCPUs (AMD EPYC, Intel Xeon).", "RPBE single point on a slab in our DFT code, with a search for lower electronic states, 2 runs (110 to 112 atoms): 54 to 106 s each on 16 vCPUs (AMD EPYC, Intel Xeon).", "rev-vdW-DF2 force constants of an adsorbate by finite differences in our DFT code (112 atoms): 449 s on 16 vCPUs (Intel Xeon)."]}